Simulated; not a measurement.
{"formula": "(NH4)2Pt(C2O4)2·2H2O", "space_group": "P2_1/c", "property": "electric field gradients and quadrupole couplings", "method": {"name": "r²SCAN+rVV10", "program": "dft", "known_error": "In our tests on 74 crystals, 83 quadrupole couplings of various elements lay typically 10% from the measured ones, and within 25% four times in five, though small ones can be far off."}, "notes": ["The gradients are for atoms at rest. Vzz is the tensor's principal value of largest size. A coupling is the size of eQVzz/h, for the isotope's tabulated quadrupole moment Q (Stone, IAEA, INDC(NDS)-0833, 2021). A site's number counts its element's sites in the structure's order.", "Spin–orbit coupling is left out, which can move the gradients at and beside Pt. In our tests it moved some heavy elements' by next to nothing, and Bi's in Bi₂Se₃ by over half.", "Our tests had no ²H, and no ¹⁴N in a molecule. Where water or a CH₃, NH₃ or NH₄ group turns, a measured coupling is an average, and can be far smaller.", "The remaining notes are on the crystal's structure and ground state.", "In a crystal of molecules, the gap in r²SCAN+rVV10 was typically 35 to 45% narrower than by G₀W₀ in our tests.", "With spin–orbit coupling a gap in r²SCAN+rVV10 is usually too narrow, so it needn't be nearer the real one than the gap without."], "caution": "Some of these results are doubtful; see the notes after them.", "values": {"sites": {"N": {"Vzz_1e21_V_per_m2": -0.4, "asymmetry": 0.18, "Vzz_axis": "towards a neighbouring H", "isotope": "14N", "quadrupole_coupling_size_MHz": 0.197, "highest_NQR_line_MHz": 0.157}, "H1": {"Vzz_1e21_V_per_m2": 3.88, "asymmetry": 0.12, "isotope": "2H", "quadrupole_coupling_size_MHz": 0.268, "highest_NQR_line_MHz": 0.209}, "H2": {"Vzz_1e21_V_per_m2": 3.85, "asymmetry": 0.12, "isotope": "2H", "quadrupole_coupling_size_MHz": 0.266, "highest_NQR_line_MHz": 0.207}, "H3": {"Vzz_1e21_V_per_m2": 2.53, "asymmetry": 0.01, "isotope": "2H", "quadrupole_coupling_size_MHz": 0.175, "highest_NQR_line_MHz": 0.132}, "H4": {"Vzz_1e21_V_per_m2": 2.92, "asymmetry": 0.01, "isotope": "2H", "quadrupole_coupling_size_MHz": 0.202, "highest_NQR_line_MHz": 0.152}, "H5": {"Vzz_1e21_V_per_m2": 2.95, "asymmetry": 0.03, "isotope": "2H", "quadrupole_coupling_size_MHz": 0.204, "highest_NQR_line_MHz": 0.154}, "H6": {"Vzz_1e21_V_per_m2": 2.93, "asymmetry": 0.02, "isotope": "2H", "quadrupole_coupling_size_MHz": 0.203, "highest_NQR_line_MHz": 0.153}, "Pt": {"Vzz_1e21_V_per_m2": null}, "C1": {"Vzz_1e21_V_per_m2": 3.29, "asymmetry": 0.56}, "C2": {"Vzz_1e21_V_per_m2": 3.43, "asymmetry": 0.56}, "O1": {"Vzz_1e21_V_per_m2": 10.5, "asymmetry": 0.19, "isotope": "17O", "quadrupole_coupling_size_MHz": 6.49, "highest_NQR_line_MHz": 1.93}, "O2": {"Vzz_1e21_V_per_m2": -14.1, "asymmetry": 0.82, "isotope": "17O", "quadrupole_coupling_size_MHz": 8.76, "highest_NQR_line_MHz": 2.38}, "O3": {"Vzz_1e21_V_per_m2": 10.1, "asymmetry": 0.24, "isotope": "17O", "quadrupole_coupling_size_MHz": 6.24, "highest_NQR_line_MHz": 1.85}, "O4": {"Vzz_1e21_V_per_m2": -13.7, "asymmetry": 0.19, "isotope": "17O", "quadrupole_coupling_size_MHz": 8.46, "highest_NQR_line_MHz": 2.52}, "O5": {"Vzz_1e21_V_per_m2": -12.9, "asymmetry": 0.29, "isotope": "17O", "quadrupole_coupling_size_MHz": 8.0, "highest_NQR_line_MHz": 2.36}}}, "structure": {"cell": {"a": 6.566, "b": 13.854, "c": 6.136, "beta": 108.8}, "sites": [["N", "4e", 0.434, 0.1485, 0.0203], ["H", "4e", -0.0139, 0.2361, 0.9855], ["H", "4e", 0.1189, 0.1745, 0.4667], ["H", "4e", 0.3072, 0.1871, 0.0442], ["H", "4e", 0.3821, 0.1096, 0.8702], ["H", "4e", 0.4536, 0.699, 0.4859], ["H", "4e", 0.4984, 0.6029, 0.3436], ["Pt", "2a", 0, 0, 0], ["C", "4e", 0.2648, 0.6102, 0.8607], ["C", "4e", 0.2514, 0.5097, 0.9615], ["O", "4e", 0.167, 0.6185, 0.6417], ["O", "4e", 0.1119, 0.2265, 0.5704], ["O", "4e", 0.1324, 0.0524, 0.3201], ["O", "4e", 0.3654, 0.6744, 0.9862], ["O", "4e", 0.3522, 0.0074, 0.6642]], "relaxed_in": "r²SCAN+rVV10", "starting_structure": "a calculated one from the Materials Cloud three-dimensional crystals database, as copied in the data set Massive Atomic Diversity"}, "ground_state": {"method": "r²SCAN+rVV10", "program": "dft", "energy_above_hull_meV_per_atom": 92, "magnetic_order": "none"}, "notes_on_the_results": {"notes": ["In 10²¹ V/m², Vzz comes out as +11.8 (asymmetry 0.95) at Pt. That isn't given as a value, since it's what is left of large parts that cancel, on which our codes have disagreed.", "By Löwdin's projections, N's p orbital along the axis of Vzz holds 1.42 electrons, and the two across it 1.41 each on average. These counts move charge from anions to cations, so they compare only between sites with like neighbours, and to about 0.03 electron. In our tests an imbalance of under 0.2 electron followed the gradient poorly.", "Where the asymmetry is near 1, Vzz's sign and axis say little."]}, "run_times": {"this_property": ["r²SCAN+rVV10 single point with electric field gradients (58 atoms, 80 k-points): 12 s on 16 vCPUs (AMD EPYC).", "r²SCAN+rVV10 single point (58 atoms, 80 k-points): 18 s on 16 vCPUs (AMD EPYC).", "Together these used 8.0 vCPU-minutes."]}}